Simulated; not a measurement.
{"formula": "Tl2AgBr3Cl", "space_group": "Amm2", "property": "refractive index and optical absorption", "method": {"name": "r²SCAN+rVV10 by independent particles, moved to HSE06's gap, without excitons, local fields, phonons or spin–orbit coupling", "program": "dft", "known_error": "We have no test on magnets, and in our tests on 54 other crystals with direct gaps over 1.2 eV, it missed the refractive index measured below the gap by 3% on average."}, "notes": ["The onsets share the error of HSE06's gap. We have no test on such magnets, and in our tests on 44 magnetic insulators of 3d metals HSE06 missed the measured gap by 0.7 eV on average.", "The remaining notes are on the crystal's structure and ground state.", "r²SCAN+rVV10 can choose the wrong magnetic order, or give one to a crystal that really has none."], "caution": "Some of these results are doubtful; see the notes after them.", "values": {"refractive_index_at_long_wavelengths": 2.72, "electronic_permittivity": 7.41, "refractive_index_at_589_nm": 2.15, "refractive_index_at_589_nm_by_polarisation": {"along a": 2.06, "along b": 2.2, "along c": 2.2}, "birefringence_at_long_wavelengths": 1.006, "birefringence_at_589_nm": 0.139, "abbe_number": null, "onset_of_direct_absorption_at_1_per_μm_eV": 0.95, "onset_above_band_gap_eV": 0.14, "onset_of_direct_absorption_at_10_per_μm_eV": 0.98, "direct_absorption_at_589_nm_per_μm": 6.4, "efficiency_of_an_ideal_solar_cell_0.5_μm_thick_by_direct_absorption_percent": 23.9}, "structure": {"cell": {"a": 4.15, "b": 10.316, "c": 10.708}, "sites": [["Tl", "4d", 0, 0.2406, 0], ["Ag", "2b", 0.5, 0, 0.2519], ["Br", "2b", 0.5, 0, 0.491], ["Br", "4e", 0.5, 0.2504, 0.2509], ["Cl", "2b", 0.5, 0, 0.0222]], "relaxed_in": "r²SCAN+rVV10", "starting_structure": "a calculated one from the Open Quantum Materials Database"}, "ground_state": {"method": "r²SCAN+rVV10", "program": "dft", "energy_above_hull_meV_per_atom": 72, "magnetic_order": "antiferromagnetic"}, "notes_on_the_results": {"notes": ["Every transition is moved up by 0.48 eV, which makes the least direct gap 0.94 eV, as in HSE06. The band gap in HSE06 is 0.81 eV, and without phonons nothing is absorbed between the two.", "The transition across r²SCAN+rVV10's least direct gap is forbidden or nearly so: its Kane energy 2|p|²/m is under 0.01 eV. No transition at that point up to 3.0 eV higher has a mean Kane energy of 1 eV. But absorption is strong just above that gap, so the transition across the least direct gap doesn't describe the edge.", "The polarisations' onsets lie close together: their spread, from where one reaches 1 per μm to where all do, is 0.04 eV.", "Up to 8 eV, the mean ε₂, smoothed by 0.1 eV, has peaks of 14 at 1.0 eV, 2.9 at 2.4 eV, 2.3 at 3.6 eV and 7.0 at 5.9 eV.", "Light of 589 nm lies above the direct gap, so the index there is the real part of a complex one, which we haven't tested and which can change fast with the wavelength. The mean index doesn't rise from 656 nm to 486, where it is 2.35 and 1.73, so it has no Abbe number.", "Sunlight (AM1.5G) offers 53.7 mA/cm² above the band gap of 0.81 eV, of which a film 500 nm thick on a mirror, with no reflection at its front, absorbs 49.2 by direct transitions. With only the radiative loss of a perfect absorber with that gap, a film's efficiency would be 23.9%. That is as uncertain as the absorption near the edge.", "The shift exceeds the gap that it corrects, so the strength of the absorption near the edge is uncertain. Where that absorption is strong, the index is uncertain too, even at long wavelengths. In a magnet one shift for all transitions is crude, and those within an ion's own shell, which colour many such crystals, are missing. If p, d or f levels of Tl form a band edge, spin–orbit coupling mixes them, which can brighten a weak or forbidden transition, though not one that parity forbids.", "The remaining notes are on the crystal's structure and ground state.", "In r²SCAN+rVV10, a gap as narrow as this crystal's is often half the real one, or less."]}, "run_times": {"this_property": ["HSE06 single point with band energies, 2 runs (14 atoms, 3×3×3 k-mesh, spin-polarised): 39 s (bands at 5 k-points) and 41 s (bands at 4 k-points) on 16 vCPUs (AMD EPYC).", "PBEsol+U single point (14 atoms, 2×2×2 k-mesh, spin-polarised): 7 s on 4 vCPUs (Intel Xeon).", "HSE06 single point (14 atoms, 3×3×3 k-mesh, spin-polarised): 20 s on 16 vCPUs (AMD EPYC).", "r²SCAN+rVV10 single point with independent-particle optics (14 atoms, 96 k-points, 48-point k-mesh for the optics, 153 bands, k·p interpolation between the k-points, spin-polarised): 31 s on 16 vCPUs (AMD EPYC).", "r²SCAN+rVV10 single point with independent-particle optics (14 atoms, 96 k-points, 1 k-point for the optics, 19 empty bands, spin-polarised): 21 s on 16 vCPUs (AMD EPYC).", "Together these used 41 vCPU-minutes."]}}